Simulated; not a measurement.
{"fragment": "CH3CHCHN(CH3)CH3", "formula": "C5H11N", "face": "θ-CuAl₂(001)", "about": "Part of a network of reactions for the thermal atomic layer deposition of CuAl2 on itself. The slab was cut from the crystal at rev-vdW-DF2's lattice (a = 6.044, c = 4.870 Å), and is 7.1 Å thick, with its lowest 55% of atoms held and Al outermost. In rev-vdW-DF2 it had the lowest surface energy of 29 endings of 9 low-index faces that aren't polar, each in its smallest cell, at chemical potentials midway between those of the film's equilibria with its two neighbouring solids. In rev-vdW-DF2's tests of this slab with Cl, CO and an adatom, a finer k-mesh than the energies' moved an energy of adsorption by up to 0.07 eV (5.8%), a wider cell (where the site was the same) by 0.02 eV (1.8%), and more held layers by 0.10 eV (8.0%), where the percentages are of those energies' mean size. The film is taken to be this form of the crystal, though it may grow in another, or be amorphous.", "method": "Plane-wave PAW DFT. rev-vdW-DF2 made the structures and vibrations, from starts that learned potentials proposed, and r²SCAN+rVV10, optB88-vdW and RPBE are single points on those structures. optB88-vdW is close kin to rev-vdW-DF2, so their agreement shows little, and RPBE has no dispersion, so it binds large fragments too weakly. A star marks what is adsorbed. Each fragment is alone in its cell on a clean face, where a film that grows is crowded and rough. Energies are electronic, with no zero-point energy unless they say so. The slab is Al64Cu24, with its lowest 48 atoms held, in a cell of 1.46 nm² by 25 Å, with a dipole correction. Its k-mesh is 3×3 for structures and 3×3 for energies, which are extrapolated from a Gaussian smearing of 0.2 eV. Each energy had a search for lower electronic states. rev-vdW-DF2's also tested for a magnet, and the other methods have spin only where it found one. Free molecules and solids were relaxed in rev-vdW-DF2 too, in cells and meshes of their own, and each method has one cutoff for them and the slab. Atoms count as bonded within 1.22 times the sum of their covalent radii plus 0.1 Å, and hollows of different stacking aren't told apart. Wavenumbers are with the slab held still, so by the reduced mass the stretch of a bond to one of its atoms is too low, by up to about half where that atom is much the lighter.", "search": "The learned potential PET-MAD relaxed 112 starts, which were made by docking it at random sites. It then tried 96 changes to the lowest. Another learned potential relaxed 144 more starts. DFT relaxed 3 of the proposed structures.", "known_errors": ["Against 9 binding energies of H, O and small molecules on Ru, Rh and Ir, derived from measurements, the mean absolute error was 0.33 eV (29% of the mean size) in rev-vdW-DF2, 0.49 (43%) in r²SCAN+rVV10, 0.33 (29%) in optB88-vdW and 0.29 (25%) in RPBE. In rev-vdW-DF2, all of them were too strong. RPBE's error is mostly that of NH₃ and two alkanes, which it binds too weakly or not at all. In rev-vdW-DF2, 7 differences between them of over 0.2 eV (0.61 on average) were 25% off, and 100% had the right sign. So rev-vdW-DF2 missed our pass mark (0.2 eV and 25%, with differences under 50% off and 85% right in sign). Trends between faces are barely tested. No measured case had a halogen, a precursor or a large ligand, or was on Mo or a compound.", "A random 75 early fragments were searched again, about three times as hard and from another seed. In rev-vdW-DF2 that found a state over 0.1 eV lower (3% of a mean formation energy) in 6 of them, by at most 0.8 eV. The larger ones among them had had about 50 to 65 starts on PET-MAD, where later ones have 112."], "adsorption_energy_eV": {"reaction": "CH3CHCHN(CH3)CH3(g) → CH3CHCHN(CH3)CH3*", "rev-vdW-DF2": -1.58, "r²SCAN+rVV10": -1.86, "optB88-vdW": -1.68, "RPBE": -0.31, "range": "1.55 eV, 114% of their mean size (0.28 eV without RPBE)", "signs": "agree"}, "formation_energy_eV": {"reaction": "5 CH4(g) + NH3(g) → CH3CHCHN(CH3)CH3* + 6 H2(g)", "rev-vdW-DF2": 3.41, "r²SCAN+rVV10": 3.79, "optB88-vdW": 3.28, "RPBE": 5.47, "range": "2.19 eV, 55% of their mean size (0.51 eV without RPBE)", "signs": "agree"}, "desorption": {"about": "Whole, by detailed balance with an ideal gas, assuming that every collision sticks with no barrier, on 15 sites a nm². It may react sooner. The adsorbate's atoms vibrate harmonically on a rigid slab, with imaginary modes and those under 50 cm⁻¹ raised to that, which understates the entropy of what is loosely bound.", "°C": [200, 300, 400], "rev-vdW-DF2_zero_point_change_on_adsorbing_eV": 0.03, "free_energy_of_adsorption_at_10_Pa_eV": {"rev-vdW-DF2": [-0.07, 0.24, 0.55], "r²SCAN+rVV10": [-0.34, -0.03, 0.28], "optB88-vdW": [-0.17, 0.14, 0.45]}, "log10_rate_constant_per_s": {"rev-vdW-DF2": [3.2, 6.0, 8.0], "r²SCAN+rVV10": [0.3, 3.6, 6.0], "optB88-vdW": [2.1, 5.2, 7.2], "range": [2.9, 2.4, 2.0]}, "unbound_at_this_structure_or_too_weakly_bound_for_a_rate_in": ["RPBE"]}, "in_rev-vdW-DF2": {"bonded": "C to 1 Al (×2); N to 1 Al", "bonds_to_the_slab_Å": {"C5–Al(s)": [2.02], "C7–Al(s)": [2.09], "N9–Al(s)": [2.08]}, "own_bonds_Å": {"C1–C5": 1.54, "C5–C7": 1.53, "C7–N9": 1.53, "N9–C10": 1.48, "N9–C14": 1.49}, "bader_charge_e": -1.52, "bader_charges_e": {"C1": 0.02, "C5": -0.59, "C7": -0.34, "N9": -1.13, "C10": 0.28, "C14": 0.28}, "work_function_eV": {"clean": 4.06, "with_it": 3.52}, "largest_move_of_a_slab_atom_Å": 0.53, "wavenumbers_cm-1": "85 110 136 185 193 214 221 277 284 312 351 376 440 479 542 606 746 881 888 920 985 991 1055 1067 1073 1092 1149 1162 1199 1270 1304 1354 1375 1406 1421 1424 1433 1437 1447 1458 2740 2821 2897 2916 2929 2965 2989 2998 3003 3017 3037", "poses_and_their_eV_above_it_on_the_structures_mesh": [["C to 1 Al (×2); N to 1 Al", 0.0], ["C to 1 Al (×2); N to 1 Al", 0.04], ["C to 1 Al (×2); N to 1 Al", 0.23]], "structure_Å": "C1 0.00 0.00 3.15; H2 0.36 -0.62 4.00; H3 -1.07 -0.23 3.00; H4 0.05 1.05 3.47; C5 0.78 -0.32 1.87; H6 0.37 -1.30 1.53; C7 2.28 -0.60 1.98; H8 2.47 -1.20 2.90; N9 3.17 0.64 2.11; C10 4.44 0.23 2.75; H11 5.14 1.07 2.75; H12 4.89 -0.61 2.18; H13 4.24 -0.10 3.78; C14 2.59 1.72 2.95; H15 3.32 2.54 3.01; H16 1.67 2.10 2.49; H17 2.37 1.34 3.96; Al(s) 0.27 0.71 0.20; Al(s) 2.83 -1.69 0.28; Al(s) 3.56 1.42 0.22"}, "run_times": ["a search for a fragment's poses with the learned potential PET-MAD (105 atoms): 694 s on 16 vCPUs (AMD EPYC).", "relaxations with a learned potential, and not DFT (105 atoms): 17 s on one shared H100.", "rev-vdW-DF2 relaxation of a slab, 4 runs (88 to 105 atoms): 45 to 346 s each on 16 vCPUs (AMD EPYC, Intel Xeon).", "rev-vdW-DF2 single point on a slab, with a search for lower electronic states, 3 runs (88 to 105 atoms): 29 to 878 s each on 16 vCPUs (AMD EPYC, Intel Xeon).", "r²SCAN+rVV10 single point on a slab, with a search for lower electronic states, 2 runs (88 to 105 atoms): 112 to 182 s each on 16 vCPUs (AMD EPYC).", "optB88-vdW single point on a slab, with a search for lower electronic states, 2 runs (88 to 105 atoms): 32 to 89 s each on 16 vCPUs (AMD EPYC).", "RPBE single point on a slab, with a search for lower electronic states, 2 runs (88 to 105 atoms): 34 to 109 s each on 16 vCPUs (AMD EPYC, Intel Xeon).", "rev-vdW-DF2 force constants of an adsorbate by finite differences in the DFT code, 3 runs (105 atoms): 729 to 816 s each on 16 vCPUs (AMD EPYC)."]}